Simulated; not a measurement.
{"formula": "CuSn(BO3)2", "space_group": "P-1", "property": "electric field gradients and quadrupole couplings", "method": {"name": "r²SCAN+U (U = 3 eV on Cu)", "program": "dft", "known_error": "In our tests on 74 crystals, none a known magnet or with a U, 83 quadrupole couplings lay typically 10% from the measured ones, but small ones can be far off, and in four salts with nearly degenerate d orbitals Fe's Mössbauer splittings were mostly 1.6 to 3 times too large."}, "notes": ["The gradients are for atoms at rest. Vzz is the tensor's principal value of largest size. A coupling is the size of eQVzz/h, for the isotope's tabulated quadrupole moment Q (Stone, IAEA, INDC(NDS)-0833, 2021). A site's number counts its element's sites in the structure's order.", "Spin–orbit coupling is left out, which can move the gradients at and beside Sn. In our tests it moved some heavy elements' by next to nothing, and Bi's in Bi₂Se₃ by over half.", "The gradients are those of the magnetic state, whose order, uneven filling of the orbitals or slight distortion can give a site a gradient or an asymmetry that the structure's symmetry forbids. Where it makes a site's atoms differ, the largest is given. An NQR line leaves out the hyperfine field of that order, which would split it.", "The remaining notes are on the crystal's structure and ground state.", "In our tests on ten oxides and oxychlorides of divalent Cu, the gap in r²SCAN with a U missed measured ones by 0.4 eV on average, and was from 1.0 too narrow to 0.4 too wide.", "r²SCAN+U can choose the wrong magnetic order, or give one to a crystal that really has none."], "caution": "Some of these results are doubtful; see the notes after them.", "structure": {"cell": {"a": 4.665, "b": 4.695, "c": 5.516, "alpha": 89.06, "beta": 67.22, "gamma": 62.21}, "sites": [["Cu", "1a", 0, 0, 0], ["Sn", "1g", 0, 0.5, 0.5], ["B", "2i", 0.4792, 0.7734, 0.2542], ["O", "2i", 0.1997, 0.0602, 0.2468], ["O", "2i", 0.2212, 0.2301, 0.7488], ["O", "2i", 0.4621, 0.4919, 0.2674]], "relaxed_in": "r²SCAN+U (U = 3 eV on Cu)", "starting_structure": "a calculated one from the Alexandria database"}, "values": {"sites": {"Cu": {"Vzz_1e21_V_per_m2": -22.2, "asymmetry": 0.02, "Vzz_axis": "at 89° to its shortest bond (to O)", "isotope": "63Cu", "quadrupole_coupling_size_MHz": 118, "highest_NQR_line_MHz": 59.1}, "Sn": {"Vzz_1e21_V_per_m2": -9.52, "asymmetry": 0.15}, "B": {"Vzz_1e21_V_per_m2": 2.76, "asymmetry": 0.11, "isotope": "11B", "quadrupole_coupling_size_MHz": 2.71, "highest_NQR_line_MHz": 1.36}, "O1": {"Vzz_1e21_V_per_m2": -9.74, "asymmetry": 0.28, "isotope": "17O", "quadrupole_coupling_size_MHz": 6.03, "highest_NQR_line_MHz": 1.78}, "O2": {"Vzz_1e21_V_per_m2": -8.89, "asymmetry": 0.27, "isotope": "17O", "quadrupole_coupling_size_MHz": 5.5, "highest_NQR_line_MHz": 1.63}, "O3": {"Vzz_1e21_V_per_m2": -8.17, "asymmetry": 0.91, "isotope": "17O", "quadrupole_coupling_size_MHz": 5.05, "highest_NQR_line_MHz": 1.36}}}, "ground_state": {"method": "r²SCAN+U", "program": "dft", "energy_above_hull_meV_per_atom": 42, "magnetic_order": "antiferromagnetic"}, "notes_on_the_results": {"notes": ["By Löwdin's projections, Cu's d orbitals hold 9.22 electrons, and dxy + dx²−y² − (dxz + dyz)/2 − dz² is −0.73, with z along the axis of Vzz. These counts move charge from anions to cations, so they compare only between sites with like neighbours, and to about 0.03 electron. A positive imbalance makes Vzz more positive, but uneven p orbitals, which aren't counted, often outweigh it.", "Where the asymmetry is near 1, Vzz's sign and axis say little.", "The remaining notes are on the crystal's structure and ground state.", "The electrons with a U may settle in several states, and this is the lowest that a search found in this cell."]}, "run_times": {"this_property": ["r²SCAN+U single point with electric field gradients (20 atoms, 216 k-points, spin-polarised): 40 s on 16 vCPUs (AMD EPYC).", "r²SCAN+U single point (20 atoms, 216 k-points, spin-polarised): 41 s on 16 vCPUs (AMD EPYC).", "Together these used 22 vCPU-minutes."]}}